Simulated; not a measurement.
{"formula": "GaP3O9", "space_group": "P2_1/c", "property": "refractive index and optical absorption", "method": {"name": "r²SCAN by independent particles, moved to HSE06's gap, without excitons, local fields, phonons or spin–orbit coupling", "program": "dft", "known_error": "In our tests on 54 crystals with direct gaps over 1.2 eV, it missed the refractive index measured below the gap by 3% on average, while Abbe numbers were about a quarter too high, and absorption near the edge was often only half the measured."}, "notes": ["The onsets share the error of HSE06's gap. In our tests on 19 crystals other than halides to which it gave over 6 eV, HSE06 missed the measured gap, mostly an edge of absorption, by 0.65 eV on average, and was usually too narrow.", "The remaining notes are on the crystal's structure and ground state.", "The gap in r²SCAN is typically 20 to 30% too narrow, by our tests."], "structure": {"cell": {"a": 6.204, "b": 15.243, "c": 8.303, "beta": 105.77}, "sites": [["Ga", "4e", 0.1179, 0.1377, 0.3779], ["P", "4e", 0.149, 0.0444, 0.7208], ["P", "4e", 0.2043, 0.1615, 0.0171], ["P", "4e", 0.413, 0.613, 0.207], ["O", "4e", 0.055, 0.0111, 0.34], ["O", "4e", 0.0635, 0.1535, 0.1356], ["O", "4e", 0.1609, 0.0748, 0.9057], ["O", "4e", 0.1745, 0.1221, 0.6188], ["O", "4e", 0.1801, 0.2385, 0.9052], ["O", "4e", 0.1967, 0.6599, 0.1425], ["O", "4e", 0.3702, 0.5142, 0.2545], ["O", "4e", 0.432, 0.1123, 0.4016], ["O", "4e", 0.4641, 0.1531, 0.1141]], "relaxed_in": "r²SCAN", "starting_structure": "a calculated one from the Materials Cloud three-dimensional crystals database, as copied in the data set Massive Atomic Diversity"}, "values": {"refractive_index_at_long_wavelengths": 1.51, "electronic_permittivity": 2.29, "refractive_index_at_589_nm": 1.52, "refractive_index_at_589_nm_by_polarisation": {"at 51° from c": 1.52, "along b": 1.52, "at 35° from a": 1.53}, "birefringence_at_long_wavelengths": 0.011, "birefringence_at_589_nm": 0.011, "abbe_number": 82, "onset_of_direct_absorption_at_1_per_μm_eV": 8.17, "onset_above_band_gap_eV": 0.75, "onset_of_direct_absorption_at_10_per_μm_eV": 8.82, "direct_absorption_at_589_nm_per_μm": 0, "efficiency_of_an_ideal_solar_cell_0.5_μm_thick_by_direct_absorption_percent": 0.0}, "ground_state": {"method": "r²SCAN", "program": "dft", "energy_above_hull_meV_per_atom": 0, "magnetic_order": "none"}, "notes_on_the_results": {"notes": ["Every transition is moved up by 1.18 eV, which makes the least direct gap 7.42 eV, as in HSE06. That is also its band gap, to within 0.02 eV.", "The transition across r²SCAN's least direct gap, at Γ, is weak: its Kane energy 2|p|²/m is 0.07 eV, as a mean over polarisations. The first transition at that point whose mean Kane energy is 1 eV or more lies 1.17 eV higher.", "Direct absorption that is under 1 per μm, but can still matter in a thick piece, begins at the least direct gap of 7.42 eV.", "Some polarisation reaches 1 per μm at 7.93 eV, and at 8.44 eV all of them do, a spread of 0.51 eV. The first polarisation lies at 36° from c and the last at 52° from c, 88° apart.", "Up to 14 eV, the mean ε₂, smoothed, has a peak of 3.0 at 11.6 eV."]}, "run_times": {"this_property": ["HSE06 single point with band energies (52 atoms, 10 k-points, bands at 7 k-points): 62 s on 32 vCPUs (AMD EPYC).", "r²SCAN single point with independent-particle optics, 2 runs (52 atoms, 24 k-points): 42 s (1 k-point for the optics, 108 empty bands) and 16 min (170 empty bands) on 16 vCPUs (AMD EPYC).", "Together these used 5.0 vCPU-hours."]}}